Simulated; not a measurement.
{"formula": "Ba2Cu3P4", "space_group": "Ibam", "property": "optical response and colour of a metal", "method": {"name": "r²SCAN", "program": "dft", "known_error": "In our tests on 21 metals, its reflectance near 633 nm missed the measured one by 4 percentage points in the median, but by 19 to 28 in copper, TiN and AuAl₂, and in an earlier test by 38 in VN."}, "notes": ["The spectrum is that of independent particles, without local fields or spin–orbit coupling. The free electrons' damping isn't calculated, but taken as 0.1 eV. The transitions between bands are smeared by 0.1 eV, and their lifetimes, which would smooth peaks and dips, are left out.", "A reflectance is a flat surface's at normal incidence, and the colour is that of its mirror reflection in daylight. They and ε are means over polarisations. The film is free-standing and has that mean ε, and the sunlight is AM1.5G. The sphere is far smaller than the wavelength, and a value for a range is a mean over photon energy.", "r²SCAN puts the filled d bands of Cu too high, so any transitions from them begin too low, in a true metal by some tenths of an eV.", "The lowest plasmon is taken as the first energy at which ε₁ rises through zero with an ε₂ under 2, or under 5 if that zero is sharp. The strongest peak of energy loss can lie far higher. Over 8 eV ε₁ often grazes zero, so the plasmon can be many eV wide, and another zero could have counted. Its energy hasn't been tested against measurement."], "structure": {"cell": {"a": 9.341, "b": 12.358, "c": 6.193}, "sites": [["Ba", "8j", 0.202, 0.3911, 0], ["Cu", "4a", 0, 0, 0.25], ["Cu", "8g", 0, 0.2187, 0.25], ["P", "8j", 0.1324, 0.1215, 0], ["P", "8j", 0.1329, 0.6613, 0]], "relaxed_in": "r²SCAN", "starting_structure": "a calculated one from the Materials Project"}, "values": {"unscreened_plasma_energy_of_free_electrons_eV": 2.86, "least_unscreened_plasma_energy_over_polarisations_eV": 2.31, "polarisation_of_plasmon_and_onset": "along a", "lowest_plasmon_eV": 12.92, "interband_onset_eV": null, "reflectance_percent": {"450 nm": 39, "550 nm": 39, "633 nm": 37, "650 nm": 37}, "permittivity_at_633_nm": {"ε1": 12, "ε2": 9.6}, "interband_ε2": {"0.5 eV": 8.6, "0.75 eV": 4.5, "1 eV": 3.8, "1.25 eV": 4.2, "1.5 eV": 5.9, "2 eV": 9.9, "3 eV": 11, "5 eV": 8.2}, "colour_CIELAB": {"L*": 69, "a*": -3, "b*": 0, "C*": 3}, "sunlight_absorbed_by_an_opaque_piece_percent": 63, "daylight_through_a_10_nm_film_percent": 33, "width_of_hyperbolic_range_eV": 0.0, "absorption_of_a_small_sphere_in_water_um2_per_um3": {"400 to 700 nm": 10, "700 to 1350 nm": 4.8}, "mean_interband_ε2_from_800_to_2500_nm": 4.8}, "ground_state": {"method": "r²SCAN", "program": "dft", "energy_above_hull_meV_per_atom": 0, "magnetic_order": "none"}, "notes_on_the_results": {"notes": ["The free electrons' plasma energy is 2.86 eV (3.3 along a, 2.3 along b and 2.9 along c). The plasmon is given for light polarised along a, where the crystal conducts best. That polarisation's ε₁ first rises through zero at 0.85 eV, but with an ε₂ of 4.9 that is too damped to count as a plasmon. With such a loss a zero counts only if its width is under a fifth of its energy, and this one's width is 0.21 eV, which depends on the assumed damping. The lowest zero that is sharp, or has little loss, is the plasmon at 12.92 eV.", "Up to 8 eV, the mean ε₂ of the transitions between bands has a local peak of 14 at 2.4 eV. For light polarised along a, the ε₂ of the transitions between bands is already over 1 at 0.3 eV, the lowest energy that is looked at, so no onset is given. A clear window, in which it stays under 1 just above the plasmon, is looked for only where the plasmon lies under 5 eV.", "At 633 nm, by axis, ε is 17 + 15i along a, 10 + 7.0i along b and 10 + 6.8i along c. Depending on the polarisation, it reflects 45% along a, 33% along b and 33% along c, a contrast of 12 points.", "Between 0.5 and 5 eV, a small sphere of it in water absorbs with its most prominent peak at 0.85 eV, where its cross-section for each volume is 12 μm² per μm³ and ε is −3.8 + 5.3i for the polarisation that absorbs most. By 5 eV that cross-section has risen further, to 50. The sphere's plasmon needs ε₁ near −3.5 and a small ε₂.", "From 3.09 eV to 4.15 eV, ε₁ is negative for one polarisation and positive for another, and that is the widest of several such stretches. But to count as hyperbolic it has to be larger in size than ε₂ in both, and no such range is 0.05 eV wide. Within that stretch it comes nearest at 3.76 eV, where ε is −1.5 + 9.4i along a, 4.4 + 9.3i along b and 4.0 + 11i along c."]}, "run_times": {"this_property": ["r²SCAN single point with independent-particle optics (18 atoms, 192 k-points, 123 empty bands): 31 min on 16 vCPUs (AMD EPYC)."]}}